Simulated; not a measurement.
{"molecule": "Zn(NEt2)", "what": "The cross section and rate for the ionisation of (diethylamido)zinc by electrons, with its polarisability, in the gas", "formula": "C4H10NZn", "ligands": {"NEt2": "diethylamido"}, "about": "Each species is calculated as one molecule in vacuum, in its lowest form found. Molecules are chosen to fill series, and some have never been made.", "series": ["The ions of M(NEt2), in the gas", "The ions of ZnX, in the gas"], "method": {"structure": "The lowest form found of the neutral, a doublet, from starts that the learned potential OrbMol-v2 proposed. It was relaxed in ωB97X-D3(BJ), in PySCF.", "cross_section": "The binary-encounter-Bethe (BEB) model of Kim and Rudd (Phys. Rev. A 50, 3954), a formula with no fitted constant, on the binding and kinetic energies of Hartree–Fock orbitals from PySCF 2.15.1. Those are in def2-TZVP. The level with the largest share (99%) of the orbital that ωB97X-D3(BJ)'s ion lacks is moved to ωB97M-V's vertical ionisation energy, as is any that lies above that, and the others keep Hartree–Fock's energies, which are often too deep. The rates depend strongly on those levels, so they're rougher than the peak. It's the total over all the ions that a collision gives, but leaves out excitation followed by autoionisation. Orbitals of like energies are listed together. Atoms beyond Ne have that basis uncontracted, and SBKJC core potentials, after Huo and Kim (Chem. Phys. Lett. 319, 576). Ionisation from those cores is left out.", "on_G₀W₀'s_levels": "The same sum, on ωB97X-D3(BJ)'s orbitals in that basis, with their binding energies from PySCF's G₀W₀ (density-fitted, by analytic continuation), and with no level moved. Each estimates a band of the photoelectron spectrum, without spin–orbit coupling, though beyond about 20 eV a real band often breaks up into satellites. Levels that DFT puts deeper than 40 eV only keep DFT's energies, and are marked so. A level's make-up is Löwdin's, in the free atoms' orbitals. Each spin has levels of its own, which only roughly stand for the ion's multiplets.", "dipole_and_polarisability": "ωB97M-V without its VV10 term, in PySCF, with all electrons in x2c-TZVPPall and diffuse functions. The polarisability is the electronic part alone, from the dipole in small static fields."}, "checks_against_measurements": ["On 13 measured peak cross sections of main-group molecules (etchants, CO2 and halides of Si, Ga, Ge and Sn), BEB on Hartree–Fock's levels is off by a mean of 1.54 Å² (20.6%), and it misses the limits that were set beforehand (20% in values, 50% in their differences, and 85% of those with the right sign). Its mean signed error is -9.8%, and its largest is 3.71 Å². Its differences between related molecules are 38% off, and 10 of the 11 that are clearly not zero have the right sign. On those 13, BEB on G₀W₀'s levels is off by 22.7%, and misses the limits too. On 7 more (alcohols, oxides of nitrogen and C2H2), which are too few to judge, the two are off by 12.5% and 20.6%, or 16.1% and 19.5% with a rough value for SiMe4.", "The rates, and the cross sections away from the peak, aren't checked.", "On 240 measured photoelectron bands up to 20 eV, of 50 small closed-shell molecules with no metal (matched in order), G₀W₀ is off by a mean of 0.24 eV (1.6%) and at most 1.0 eV, which passes the limit of 3% that was set beforehand. On 58 measured first bands of closed shells, many with heavy atoms, G₀W₀ is off by a mean of 0.15 eV (1.3%) and at most 0.5 eV, which passes the limit of 3% that was set beforehand. Radicals' aren't checked.", "On 16 measured polarisabilities (of hydrides, halides, three metallocenes and OsO4), ωB97M-V is off by a mean of 0.31 Å³ (3.6%), which passes the limit of 6% that was set beforehand, as do its trends. It had no case like this one, so this counts as unchecked."], "vertical_ionisation_energy_eV": {"ωB97M-V": 7.33, "PBE0-D3(BJ)": 7.19, "r²SCAN-D4": 7.17, "B2GP-PLYP-D3(BJ)": 7.33, "CCSD(T)": 7.42}, "Hartree–Fock_orbitals_[binding_eV,kinetic_eV,electrons]": [[7.9, 19.6, 1], [8.5, 42.2, 2, "moved to the ionisation energy"], [11.6, 43.0, 1], [12.3, 41.0, 1], [12.8, 29.2, 2], [12.9, 40.4, 2], [13.8, 29.8, 4], [14.6, 33.5, 2], [15.5, 34.3, 2], [16.1, 24.8, 2], [16.9, 34.3, 2], [17.1, 26.2, 2], [20.5, 157.9, 2], [21.4, 298.7, 8], [22.0, 163.1, 2], [22.4, 40.7, 2], [25.9, 40.7, 2], [27.8, 36.0, 2], [31.7, 45.8, 2], [106.0, 151.1, 6], [158.2, 79.2, 2], [305.5, 436.0, 8], [421.8, 601.9, 2]], "BEB_cross_section_Å²": {"8 eV": 0.173, "10 eV": 0.961, "12 eV": 1.67, "15 eV": 3.16, "20 eV": 6.47, "30 eV": 11.3, "50 eV": 15.4, "70 eV": 16.3, "100 eV": 15.9, "200 eV": 12.9, "500 eV": 7.85, "1000 eV": 4.88}, "its_peak": {"eV": 74, "Å²": 16.4}, "BEB_rate_coefficient_for_Maxwellian_electrons_m³_per_s": {"kT = 2 eV": {"value": 1e-15, "with_the_methods'_highest_and_lowest_ionisation_energies": [9.8e-16, 1.1e-15]}, "kT = 3 eV": {"value": 5.5e-15, "with_the_methods'_highest_and_lowest_ionisation_energies": [5.3e-15, 5.7e-15]}, "kT = 5 eV": {"value": 2.7e-14, "with_the_methods'_highest_and_lowest_ionisation_energies": [2.7e-14, 2.8e-14]}, "kT = 10 eV": {"value": 1.2e-13, "with_the_methods'_highest_and_lowest_ionisation_energies": [1.2e-13, 1.2e-13]}}, "on_G₀W₀'s_levels": {"G₀W₀_levels_[binding_eV,kinetic_eV,electrons,make-up]": [[7.6, 45.0, 2, "74% N 2p"], [7.7, 26.6, 1, "62% Zn 4s"], [10.9, 47.8, 1, "40% N 2p, 20% Zn 4s"], [11.5, 47.5, 1, "32% N 2p, 26% Zn 4s"], [12.0, 41.9, 2, "70% C 2p"], [12.2, 29.8, 2, "51% C 2p, 47% H 1s"], [13.0, 30.8, 4, "52% C 2p, 39% H 1s"], [13.7, 45.4, 2, "53% C 2p, 33% H 1s"], [14.4, 41.8, 1, "66% C 2p"], [14.5, 46.7, 1, "64% C 2p"], [15.2, 27.5, 2, "64% C 2p, 31% H 1s"], [15.5, 101.0, 2, "44% C 2p, 24% Zn 3d"], [15.8, 70.4, 2, "52% C 2p, 22% H 1s"], [16.7, 267.8, 6, "87% Zn 3d"], [16.8, 231.5, 2, "75% Zn 3d"], [16.8, 301.7, 2, "99% Zn 3d"], [19.2, 49.5, 2, "28% C 2p, 24% H 1s"], [20.1, 38.6, 2, "39% C 2s, 33% H 1s"], [22.8, 40.3, 2, "42% C 2s, 28% H 1s"], [24.3, 36.9, 2, "57% C 2s, 25% H 1s"], [27.0, 46.2, 2, "38% N 2s, 33% C 2s"], [90.1, 150.4, 6, "100% Zn 3p", "DFT's"], [137.4, 78.8, 2, "100% Zn 3s", "DFT's"], [279.6, 435.5, 8, "99% C 1s", "DFT's"], [391.0, 601.4, 2, "100% N 1s", "DFT's"]], "BEB_cross_section_Å²": {"8 eV": 0.112, "10 eV": 0.806, "12 eV": 1.49, "15 eV": 3.3, "20 eV": 6.91, "30 eV": 12.2, "50 eV": 16.5, "70 eV": 17.5, "100 eV": 17.2, "200 eV": 14.1, "500 eV": 8.68, "1000 eV": 5.41}, "its_peak": {"eV": 76, "Å²": 17.5}, "BEB_rate_coefficient_for_Maxwellian_electrons_m³_per_s": {"kT = 2 eV": 9.2e-16, "kT = 3 eV": 5.3e-15, "kT = 5 eV": 2.8e-14, "kT = 10 eV": 1.3e-13}, "agreement": "Its first level, at 7.57 eV, is 3% above ωB97M-V's vertical ionisation energy. Its peak is 7% above that on Hartree–Fock's levels, and its rate at kT = 3 eV is 2% below theirs."}, "in_ωB97M-V": {"dipole_moment_D": 0.03, "mean_polarisability_Å³": 14.3}, "atoms_in_ωB97X-D3(BJ)_Å": "Zn 0.000 0.000 0.000; C -0.514 -2.831 0.968; C 0.618 -2.848 -0.050; N 0.922 -1.525 -0.546; C 1.992 -1.492 -1.517; C 2.275 -0.079 -2.009; H -1.441 -2.430 0.521; H -0.251 -2.206 1.840; H -0.737 -3.842 1.340; H 1.517 -3.304 0.418; H 0.340 -3.524 -0.887; H 2.924 -1.916 -1.084; H 1.747 -2.135 -2.389; H 2.571 0.577 -1.172; H 3.091 -0.065 -2.747; H 1.382 0.356 -2.493", "run_times": ["ωB97X-D3(BJ) relaxations of a neutral species, with its vibrations, and its single points in four functionals and with spin–orbit coupling, and its ions at that structure, its Hartree–Fock orbitals and its dipole in small fields, in PySCF (16 atoms): 659 s on 8 vCPUs (Intel Xeon).", "ωB97X-D3(BJ) single points of a neutral and its cation, with the neutral's Hartree–Fock orbitals and G0W0 levels, in PySCF (16 atoms): 134 s on 4 vCPUs (AMD EPYC)."]}